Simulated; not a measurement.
{"fragment": "CH3N(CH3)CH2C(CH3)O", "formula": "C5H11NO", "face": "NiSi(010)", "about": "Part of a network of reactions for the thermal atomic layer deposition of NiSi on itself. The slab was cut from the crystal at rev-vdW-DF2's lattice (a = 5.156, b = 3.364, c = 5.600 Å), and is 6.7 Å thick, with its lowest 40% of atoms held and Ni and Si outermost. In rev-vdW-DF2 its surface energy is 16% above that of the lowest face that was tried, (111), at chemical potentials midway between those of the film's equilibria with its two neighbouring solids. In rev-vdW-DF2's tests of this slab with Cl, CO and an adatom, a finer k-mesh than the energies' moved an energy of adsorption by up to 0.01 eV (0.9%), a wider cell (where the site was the same) by 0.05 eV (3.9%), and more held layers by 0.03 eV (2.3%), where the percentages are of those energies' mean size. Large adsorbates in the wide cell also shift the top atoms sideways, by up to 0.5 Å, which those tests don't cover. ", "method": "Plane-wave PAW DFT. rev-vdW-DF2 made the structures and vibrations, from starts that learned potentials proposed, and r²SCAN+rVV10, optB88-vdW and RPBE are single points on those structures. optB88-vdW is close kin to rev-vdW-DF2, so their agreement shows little, and RPBE has no dispersion, so it binds large fragments too weakly. A star marks what is adsorbed. Each fragment is alone in its cell on a clean face, where a film that grows is crowded and rough. Energies are electronic, with no zero-point energy unless they say so. The slab is Ni40Si40, with its lowest 32 atoms held, in a cell of 1.16 nm² by 25 Å, with a dipole correction. Its k-mesh is 2×2 shifted for structures and 3×3 shifted for energies, which are extrapolated from a Gaussian smearing of 0.2 eV. Each energy had a search for lower electronic states. rev-vdW-DF2's also tested for a magnet, and the other methods have spin only where it found one. Free molecules and solids were relaxed in rev-vdW-DF2 too, in cells and meshes of their own, and each method has one cutoff for them and the slab. Atoms count as bonded within 1.22 times the sum of their covalent radii plus 0.1 Å, and hollows of different stacking aren't told apart. Wavenumbers are with the slab held still, so by the reduced mass the stretch of a bond to one of its atoms is too low, by up to about half where that atom is much the lighter.", "search": "The learned potential PET-MAD relaxed 112 starts, which were made by docking it at random sites. It then tried 96 changes to the lowest. Another learned potential relaxed 144 more starts. DFT relaxed 3 of the proposed structures.", "known_errors": ["Against 9 binding energies of H, O and small molecules on Ru, Rh and Ir, derived from measurements, the mean absolute error was 0.33 eV (29% of the mean size) in rev-vdW-DF2, 0.49 (43%) in r²SCAN+rVV10, 0.33 (29%) in optB88-vdW and 0.29 (25%) in RPBE. In rev-vdW-DF2, all of them were too strong. RPBE's error is mostly that of NH₃ and two alkanes, which it binds too weakly or not at all. In rev-vdW-DF2, 7 differences between them of over 0.2 eV (0.61 on average) were 25% off, and 100% had the right sign. So rev-vdW-DF2 missed our pass mark (0.2 eV and 25%, with differences under 50% off and 85% right in sign). Trends between faces are barely tested. No measured case had a halogen, a precursor or a large ligand, or was on Mo or a compound.", "A random 75 early fragments were searched again, about three times as hard and from another seed. In rev-vdW-DF2 that found a state over 0.1 eV lower (3% of a mean formation energy) in 6 of them, by at most 0.8 eV. The larger ones among them had had about 50 to 65 starts on PET-MAD, where later ones have 112."], "adsorption_energy_eV": {"reaction": "CH3N(CH3)CH2C(CH3)O(g) → CH3N(CH3)CH2C(CH3)O*", "rev-vdW-DF2": -2.92, "r²SCAN+rVV10": -3.4, "optB88-vdW": -2.97, "RPBE": -1.17, "range": "2.23 eV, 85% of their mean size (0.48 eV without RPBE)", "signs": "agree"}, "formation_energy_eV": {"reaction": "5 CH4(g) + H2O(g) + NH3(g) → CH3N(CH3)CH2C(CH3)O* + 7 H2(g)", "rev-vdW-DF2": 2.5, "r²SCAN+rVV10": 2.71, "optB88-vdW": 2.37, "RPBE": 5.2, "range": "2.83 eV, 89% of their mean size (0.34 eV without RPBE)", "signs": "agree"}, "desorption": {"about": "Whole, by detailed balance with an ideal gas, assuming that every collision sticks with no barrier, on 15 sites a nm². It may react sooner. The adsorbate's atoms vibrate harmonically on a rigid slab, with imaginary modes and those under 50 cm⁻¹ raised to that, which understates the entropy of what is loosely bound.", "°C": [200, 300, 400], "rev-vdW-DF2_zero_point_change_on_adsorbing_eV": 0.09, "free_energy_of_adsorption_at_10_Pa_eV": {"rev-vdW-DF2": [-1.25, -0.91, -0.57], "r²SCAN+rVV10": [-1.72, -1.39, -1.05], "optB88-vdW": [-1.3, -0.96, -0.62], "RPBE": [0.5, 0.84, 1.17]}, "log10_rate_constant_per_s": {"rev-vdW-DF2": [-9.4, -4.1, -0.5], "r²SCAN+rVV10": [-14.5, -8.3, -4.0], "optB88-vdW": [-9.9, -4.6, -0.8], "RPBE": [9.2, 11.2, 12.6], "range": [23.7, 19.5, 16.6], "range_without_RPBE": [5.1, 4.2, 3.5]}}, "in_rev-vdW-DF2": {"bonded": "C to 1 Si; O to 1 Si; N to 1 Ni", "bonds_to_the_slab_Å": {"C5–Si(s)": [2.0], "O6–Si(s)": [1.68], "N10–Ni(s)": [2.13]}, "own_bonds_Å": {"C1–C5": 1.52, "C5–O6": 1.45, "C5–C7": 1.52, "C7–N10": 1.49, "N10–C11": 1.49, "N10–C15": 1.48}, "bader_charge_e": -1.31, "bader_charges_e": {"C1": 0.02, "C5": -0.07, "O6": -1.33, "C7": 0.3, "N10": -0.92, "C11": 0.29, "C15": 0.29}, "work_function_eV": {"clean": 5.01, "with_it": 4.04}, "d_band_centre_of_the_bonded_atoms_when_clean_eV": -1.77, "largest_move_of_a_slab_atom_Å": 0.43, "wavenumbers_cm-1": "78 115 145 172 193 210 233 294 304 310 314 343 374 426 458 517 547 609 833 851 903 932 983 990 1025 1077 1081 1136 1142 1164 1216 1276 1330 1348 1380 1388 1402 1412 1417 1426 1433 1440 1450 2836 2875 2887 2894 2936 2973 2989 2991 3000 3031 3057", "poses_and_their_eV_above_it_on_the_structures_mesh": [["C to 1 Si; O to 1 Si; N to 1 Ni", 0.0], ["C to 1 Si; O to 1 Si; N to 1 Si", 0.03], ["C to 1 Si; O to 1 Si; N to 1 Ni", 0.16]], "structure_Å": "C1 0.00 0.00 2.42; H2 0.38 -1.01 2.60; H3 -0.34 0.44 3.37; H4 -0.90 -0.09 1.78; C5 1.04 0.90 1.77; O6 0.45 2.19 1.53; C7 2.20 1.05 2.75; H8 1.83 1.38 3.74; H9 2.65 0.05 2.87; N10 3.28 1.98 2.32; C11 4.54 1.54 2.97; H12 4.40 1.47 4.06; H13 5.34 2.27 2.76; H14 4.85 0.56 2.56; C15 2.98 3.35 2.81; H16 3.77 4.04 2.48; H17 2.01 3.68 2.41; H18 2.93 3.34 3.92; Si(s) 1.89 0.32 0.06; Si(s) -0.25 2.69 0.08; Ni(s) 3.60 1.93 0.21"}, "run_times": ["a search for a fragment's poses with the learned potential PET-MAD (98 atoms): 1,107 s on 16 vCPUs (Intel Xeon).", "relaxations with a learned potential, and not DFT (98 atoms): 20 s on one shared H100.", "rev-vdW-DF2 relaxation of a slab, 4 runs (80 to 98 atoms): 40 to 303 s each on 16 vCPUs (AMD EPYC, Intel Xeon).", "rev-vdW-DF2 single point on a slab, with a search for lower electronic states, 4 runs (80 to 98 atoms): 38 to 588 s each on 16 vCPUs (AMD EPYC, Intel Xeon).", "r²SCAN+rVV10 single point on a slab, with a search for lower electronic states, 2 runs (80 to 98 atoms): 379 to 477 s each on 16 vCPUs (Intel Xeon).", "optB88-vdW single point on a slab, with a search for lower electronic states, 2 runs (80 to 98 atoms): 35 to 90 s each on 16 vCPUs (AMD EPYC, Intel Xeon).", "RPBE single point on a slab, with a search for lower electronic states, 2 runs (80 to 98 atoms): 28 to 68 s each on 16 vCPUs (AMD EPYC, Intel Xeon).", "rev-vdW-DF2 force constants of an adsorbate by finite differences in the DFT code, 3 runs (98 atoms): 559 to 875 s each on 16 vCPUs (AMD EPYC, Intel Xeon)."]}